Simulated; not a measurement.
{"formula": "Nb3V2W4", "space_group": "P-3m1", "property": "orbital make-up of the electronic states", "method": {"name": "r²SCAN, with Löwdin's projections of the states", "program": "our DFT code", "known_error": "In our tests on 61 crystals, our DFT code and VASP agreed within 0.05 eV on a centre and 1 point on a share nine times in ten, but another choice of orbitals often changes a share by 10 to 60% of itself, and typically moves a centre by 0.1 eV, or by 0.3 for an early metal's d and 0.7 for a metal's p."}, "notes": ["Our DFT code projects the states on free atoms' orbitals, made orthogonal by Löwdin's method, and our own script averages over energy, so counts and shares are approximate.", "A shell's centre is the mean energy of the middle 80% of its filled states, over all its element's atoms, and its marks are the means around their 10% and 90% points. Its count includes its share of the bonds, so a formally empty shell has one too.", "Energies are from the Fermi level, and states are counted down to −17 eV. A shell may have gaps between its marks, so its centre is a mean and needn't be a level. Weight in a distant band can pull a mark far out, and the centre too.", "Densities of states are of both spins, and are converged to about 5%, except beside narrow peaks and in dips. Those at the Fermi level are averaged over about 0.1 eV, so beside a steep edge they take in its tail.", "The rest of the states lies in shells that aren't named, such as most elements' outer s, or in no orbital, as between the atoms. Most metals' empty p shells aren't projected on, so their neighbours' counts and shares take in part of that weight.", "These states are calculated without spin–orbit coupling, which would split W 5d."], "values": {"filled_shells": {"Nb 4d": {"electrons_per_atom": 4.3, "centre_eV": -2.12, "lower_mark_eV": -4.2, "upper_mark_eV": -0.5}, "V 3d": {"electrons_per_atom": 3.8, "centre_eV": -1.46, "lower_mark_eV": -3.5, "upper_mark_eV": -0.3}, "W 5d": {"electrons_per_atom": 5.0, "centre_eV": -2.06, "lower_mark_eV": -3.9, "upper_mark_eV": -0.5}}, "states_at_the_fermi_level_per_eV_per_atom": 0.83, "mean_states_per_eV_per_atom_in_ranges_from_the_fermi_level": {"−1.5 to 0 eV": 1.34, "−0.3 to 0 eV": 1.04, "0 to 0.3 eV": 0.62, "0 to 1.5 eV": 0.49}, "shares_at_the_fermi_level_percent": {"W 5d": 32, "Nb 4d": 27, "V 3d": 26, "the rest": 16}, "states_at_the_fermi_level_per_eV_per_atom_of_its_element": {"Nb 4d": 0.67, "V 3d": 0.96, "W 5d": 0.6}}, "structure": {"cell": {"a": 4.475, "c": 8.246}, "sites": [["Nb", "1a", 0, 0, 0], ["Nb", "2d", "1/3", "2/3", 0.4403], ["V", "2d", "1/3", "2/3", 0.7832], ["W", "2c", 0, 0, 0.3308], ["W", "2d", "1/3", "2/3", 0.1107]], "relaxed_in": "r²SCAN", "starting_structure": "a calculated one from the Alexandria database"}, "ground_state": {"method": "r²SCAN", "program": "our DFT code", "energy_above_hull_meV_per_atom": 65, "magnetic_order": "none"}, "notes_on_the_results": {"notes": ["Within 1.5 eV of the Fermi level the density of states, per eV and atom and averaged over about 0.1 eV, is highest (1.75) at −0.70 eV. It stays above half of that from −2.33 to −0.03 eV, which reaches beyond those 1.5 eV. Within 1.5 eV of the Fermi level it is lowest (0.33) at +0.95 eV."]}, "run_times": {"this_property": ["Our DFT code, r²SCAN single point with density of states (9 atoms, 405 k-points, 2,312-point k-mesh for the density of states): 17 s on 16 vCPUs (AMD EPYC)."]}}